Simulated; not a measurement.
{"formula": "Rb2HgAuCl6", "space_group": "C2/m", "property": "refractive index and optical absorption", "method": {"name": "r²SCAN+rVV10 by independent particles, moved to HSE06's gap, without excitons, local fields, phonons or spin–orbit coupling", "program": "dft", "known_error": "We have no test on magnets, and in our tests on 54 other crystals with direct gaps over 1.2 eV, it missed the refractive index measured below the gap by 3% on average."}, "notes": ["Spin–orbit coupling, which is left out, may change the gap and this spectrum.", "The onsets share the error of HSE06's gap. We have no test on such magnets, and in our tests on 44 magnetic insulators of 3d metals HSE06 missed the measured gap by 0.7 eV on average.", "The remaining notes are on the crystal's structure and ground state.", "Without a U, the gap in r²SCAN+rVV10 of a compound with moments on an open d shell can be several times too narrow.", "r²SCAN+rVV10 can choose the wrong magnetic order, or give one to a crystal that really has none."], "caution": "Some of these results are doubtful; see the notes after them.", "structure": {"cell": {"a": 11.975, "b": 7.101, "c": 7.842, "beta": 119.61}, "sites": [["Rb", "4i", 0.2251, 0, 0.7155], ["Hg", "2a", 0, 0, 0], ["Au", "2d", 0, 0.5, 0.5], ["Cl", "4i", 0.2249, 0, 0.1359], ["Cl", "8j", 0.0425, 0.2593, 0.3185]], "relaxed_in": "r²SCAN+rVV10", "starting_structure": "a calculated one from the Alexandria database"}, "values": {"refractive_index_at_long_wavelengths": 2.01, "electronic_permittivity": 4.04, "refractive_index_at_589_nm": 1.93, "refractive_index_at_589_nm_by_polarisation": {"nearly perpendicular to the ab plane": 1.89, "along b": 1.92, "at 10° from a": 1.97}, "birefringence_at_long_wavelengths": 0.222, "birefringence_at_589_nm": 0.079, "abbe_number": null, "onset_of_direct_absorption_at_1_per_μm_eV": 1.49, "onset_above_band_gap_eV": 0.28, "onset_of_direct_absorption_at_10_per_μm_eV": 1.5, "direct_absorption_at_589_nm_per_μm": 0, "efficiency_of_an_ideal_solar_cell_0.5_μm_thick_by_direct_absorption_percent": 9.2}, "ground_state": {"method": "r²SCAN+rVV10", "program": "dft", "energy_above_hull_meV_per_atom": 38, "magnetic_order": "antiferromagnetic"}, "notes_on_the_results": {"notes": ["Every transition is moved up by 0.81 eV, which makes the least direct gap 1.49 eV, as in HSE06. The band gap in HSE06 is 1.21 eV, and without phonons nothing is absorbed between the two.", "The transition across r²SCAN+rVV10's least direct gap is weak: its Kane energy 2|p|²/m is 0.13 eV, as a mean over polarisations. No transition at that point up to 3.0 eV higher has a mean Kane energy of 1 eV. But absorption is strong just above that gap, so the transition across the least direct gap doesn't describe the edge.", "Up to 8 eV, the mean ε₂, smoothed by 0.1 eV, has peaks of 3.0 at 1.6 eV, 3.3 at 3.7 eV, 2.8 at 5.1 eV and 2.8 at 7.8 eV.", "The mean index rises by 0.2874 from 656 to 486 nm, for an Abbe number of 3.2, which doesn't count, since the crystal absorbs at or near those wavelengths.", "Sunlight (AM1.5G) offers 39.4 mA/cm² above the band gap of 1.21 eV, of which a film 500 nm thick on a mirror, with no reflection at its front, absorbs 11.2 by direct transitions. With only the radiative loss of a perfect absorber with that gap, a film's efficiency would be 9.2%. That is as uncertain as the absorption near the edge.", "The shift exceeds the gap that it corrects, so the strength of the absorption near the edge is uncertain. Where that absorption is strong, the index is uncertain too, even at long wavelengths. In a magnet one shift for all transitions is crude, and those within an ion's own shell, which colour many such crystals, are missing. If p, d or f levels of Hg and Au form a band edge, spin–orbit coupling mixes them, which can brighten a weak or forbidden transition, though not one that parity forbids.", "The remaining notes are on the crystal's structure and ground state.", "The crystal's relaxation began in space group I4/mmm with 10 atoms in the primitive cell, and didn't keep that symmetry."]}, "run_times": {"this_property": ["HSE06 single point with band energies (20 atoms, 15 k-points, bands at 7 k-points, spin-polarised): 56 s on 16 vCPUs (Intel Xeon).", "r²SCAN+rVV10 single point with independent-particle optics (20 atoms, 256 k-points, 201 bands, k·p interpolation between the k-points, spin-polarised): 4.0 min on 16 vCPUs (Intel Xeon).", "r²SCAN+rVV10 single point with independent-particle optics (20 atoms, 256 k-points, 1 k-point for the optics, 32 empty bands, spin-polarised): 2.1 min on 16 vCPUs (Intel Xeon).", "Together these used 1.9 vCPU-hours."]}}